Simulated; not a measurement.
{"formula": "AcSb3S6", "space_group": "P2_1/m", "property": "orbital make-up of the electronic states", "method": {"name": "r²SCAN+rVV10, with Löwdin's projections of the states", "program": "our DFT code", "known_error": "In our tests on 61 crystals, our DFT code and VASP agreed within 0.05 eV on a centre and 1 point on a share nine times in ten, but another choice of orbitals often changes a share by 10 to 60% of itself, and typically moves a centre by 0.1 eV, or by 0.3 for an early metal's d and 0.7 for a metal's p."}, "notes": ["Our DFT code projects the states on free atoms' orbitals, made orthogonal by Löwdin's method, and our own script averages over energy, so counts and shares are approximate.", "A shell's centre is the mean energy of the middle 80% of its filled states, over all its element's atoms, and its marks are the means around their 10% and 90% points. Its count includes its share of the bonds, so a formally empty shell has one too.", "Energies are from the valence-band top, and states are counted down to −12 eV, or −17 for Ac 6d, Sb 5s, Sb 5p and S 3p. A shell may have gaps between its marks, so its centre is a mean and needn't be a level. Weight in a distant band can pull a mark far out, and the centre too.", "The shares of the highest filled and the lowest empty state are means over any states that are degenerate with them. Those within 0.3 eV can differ, since a flatter band nearby can outweigh that state.", "The rest of the states lies in shells that aren't named, such as most elements' outer s, or in no orbital, as between the atoms. Most metals' empty p shells aren't projected on, so their neighbours' counts and shares take in part of that weight.", "The d shell of Ac is wide enough to take in part of the neighbours' states, so its weight in the filled states can be too high.", "The f shell of Ac is empty in the free atom, so its count is mixed in from other states, and its weight in the filled states depends much on the projection.", "These states are calculated without spin–orbit coupling, which would split Sb 5p.", "The remaining notes are on the crystal's structure and ground state.", "Without spin–orbit coupling, a narrow gap in r²SCAN+rVV10 of a compound of Sb, Te, Hg or Tl can be too wide as well as too narrow."], "structure": {"cell": {"a": 11.66, "b": 3.96, "c": 11.682, "beta": 101.38}, "sites": [["Ac", "2e", 0.1878, 0.25, 0.0275], ["Sb", "2e", 0.3351, 0.25, 0.4241], ["Sb", "2e", 0.5871, 0.25, 0.1618], ["Sb", "2e", 0.9666, 0.25, 0.6937], ["S", "2e", 0.1249, 0.25, 0.4533], ["S", "2e", 0.2718, 0.25, 0.7885], ["S", "2e", 0.6154, 0.25, 0.4367], ["S", "2e", 0.6129, 0.25, 0.9566], ["S", "2e", 0.7842, 0.25, 0.768], ["S", "2e", 0.9633, 0.25, 0.1267]], "relaxed_in": "r²SCAN+rVV10", "starting_structure": "a calculated one from the Open Quantum Materials Database"}, "values": {"filled_shells": {"Ac 6d": {"electrons_per_atom": 1.8, "centre_eV": null, "lower_mark_eV": null, "upper_mark_eV": -1.2}, "Ac 5f": {"electrons_per_atom": 0.5, "centre_eV": -2.69, "lower_mark_eV": -9.0, "upper_mark_eV": -0.8}, "Sb 5s": {"electrons_per_atom": 1.9, "centre_eV": -8.12, "lower_mark_eV": -13.3, "upper_mark_eV": -1.1}, "Sb 5p": {"electrons_per_atom": 2.3, "centre_eV": null, "lower_mark_eV": null, "upper_mark_eV": -1.5}, "S 3p": {"electrons_per_atom": 4.6, "centre_eV": -2.48, "lower_mark_eV": -5.5, "upper_mark_eV": -0.8}}, "shares_within_0.3_eV_of_the_valence_band_top_percent": {"S 3p": 70, "Sb 5s": 14, "Sb 5p": 10, "Ac 6d": 2, "Ac 5f": 1, "the rest": 3}, "shares_within_0.3_eV_of_the_conduction_band_bottom_percent": {"Sb 5p": 57, "S 3p": 17, "Sb 5s": 5, "Ac 6d": 2, "Ac 5f": 1, "the rest": 18}, "shares_of_the_highest_filled_state_percent": {"S 3p": 72, "Sb 5s": 13, "Sb 5p": 10, "Ac 5f": 2, "the rest": 3}, "shares_of_the_lowest_empty_state_percent": {"Sb 5p": 59, "S 3p": 14, "Sb 5s": 5, "Ac 6d": 2, "the rest": 20}}, "ground_state": {"method": "r²SCAN+rVV10", "program": "our DFT code", "energy_above_hull_meV_per_atom": 13, "magnetic_order": "none"}, "notes_on_the_results": {"notes": ["Part of Ac 6d lies far down, among the s bands, which pull its lower mark down to −13.0 eV, and can pull its centre too, which comes out at −4.60 eV, so neither is given as a value.", "Part of Sb 5p lies far down, among the s bands, which pull its lower mark down to −11.9 eV, and can pull its centre too, which comes out at −4.33 eV, so neither is given as a value."]}, "run_times": {"this_property": ["Our DFT code, r²SCAN+rVV10 single point with density of states (20 atoms, 63 k-points, 350-point k-mesh for the density of states): 56 s on 16 vCPUs (AMD EPYC)."]}}